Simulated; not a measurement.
{"formula": "HoPtSn", "space_group": "P-62m", "property": "plasma frequency and Fermi velocity", "method": {"name": "r²SCAN", "program": "Our DFT code and BoltzTraP2 26.3.1", "known_error": "In our tests on 28 metals, its plasma frequencies missed the measured ones by 13% in the median and were mostly too high, most of all in the magnets Fe and FeSn, at 1.7 and 2.6 times the measured."}, "notes": ["BoltzTraP2 interpolated the bands from 108 irreducible k-points. The sums over the Fermi surface are at 300 K, without spin–orbit coupling. The plasma frequency is Drude's, unscreened. All electrons are taken to have one mean free path λ, which isn't calculated. Correlations that make electrons heavier are left out.", "The remaining notes are on the crystal's structure and ground state.", "Ho is calculated as trivalent, with its 4f electrons held in the core, so their moment and levels are left out. Its PAW file is pslibrary's, regenerated with an added f projector that was set by agreement with VASP.", "The ground state's values with spin–orbit coupling are our DFT code's without it, plus the changes that VASP finds in r²SCAN, since our DFT code can't add it with our PAW files that hold 4f electrons in the core."], "caution": "The crystal's structure or ground state is in some doubt; see the notes after the results.", "structure": {"cell": {"a": 7.451, "c": 3.988}, "sites": [["Ho", "3f", 0.4052, 0, 0], ["Pt", "1a", 0, 0, 0], ["Pt", "2d", "1/3", "2/3", 0.5], ["Sn", "3g", 0.7407, 0, 0.5]], "relaxed_in": "r²SCAN", "starting_structure": "a measured one from the Crystallography Open Database"}, "values": {"plasma_frequency_eV": 3.02, "rms_fermi_velocity_1e5_m_per_s": 5.09, "resistivity_times_mean_free_path_1e-16_ohm_m2": 28.5, "lowest_plasma_frequency_eV": 2.35, "highest_plasma_frequency_eV": 4.04, "resistivity_times_mean_free_path_along_best_axis_1e-16_ohm_m2": 15.6, "resistivity_times_mean_free_path_along_worst_axis_1e-16_ohm_m2": 48.4}, "ground_state": {"method": "r²SCAN", "program": "our DFT code", "energy_above_hull_meV_per_atom": 0, "magnetic_order_without_4f_moments": "none"}, "notes_on_the_results": {"notes": ["The plasma frequency is 2.35 eV in the ab plane and 4.04 along c, with a root mean square of 3.02. On their own k-mesh, these sums have 0.29 states per eV and atom at the Fermi level.", "The resistivity times λ is 48.4 × 10⁻¹⁶ Ω m² in the ab plane and 15.6 along c, with a harmonic mean of 28.5.", "The remaining notes are on the crystal's structure and ground state.", "Learned potentials relaxed some other structures of this formula and put them higher, and DFT didn't calculate them, so one may still be lower."]}, "run_times": {"this_property": ["Our DFT code, r²SCAN single point with band energies, 2 runs (9 atoms, 270 k-points): 26 s (bands at 56 k-points) and 38 s (bands at 108 k-points) on 4 vCPUs (AMD EPYC).", "Our DFT code, r²SCAN single point with band energies (9 atoms, 270 k-points, bands at 320 k-points): 20 s on 16 vCPUs (AMD EPYC).", "BoltzTraP2, band interpolation and Boltzmann transport, 2 runs (9 atoms, 5 bands): 7 s (56 irreducible k-points) and 8 s (108 irreducible k-points) on 4 vCPUs (AMD EPYC).", "Together these used 11 vCPU-minutes."]}}